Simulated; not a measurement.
{"series": "CH2CHCHCH* + O* → CH2CHCHC* + OH*, on the clean faces of conductors", "what_changes": "the face", "about": "These values are gathered from the members' own records, and the series may have further members that aren't given here. A pair of members is compared in the methods that have both. The methods disagree on it if two put it in opposite orders, each by more than any stated margin, and it's otherwise too close to tell if one is within that margin. Signs are counted likewise. A percentage is null where the mean size is within the margin. Agreement between methods doesn't show that they're right.", "quantities": [{"quantity": "the reaction's energy, in eV", "methods_and_checks": ["Plane-wave PAW DFT. rev-vdW-DF2 made the structures and vibrations, from starts that learned potentials proposed, and r²SCAN+rVV10, optB88-vdW and RPBE are single points on those structures. optB88-vdW is close kin to rev-vdW-DF2, so their agreement shows little, and RPBE has no dispersion, so it binds large fragments too weakly. A star marks what is adsorbed. Each fragment is alone in its cell on a clean face, where a film that grows is crowded and rough. Energies are electronic, with no zero-point energy unless they say so. Against 9 binding energies of H, O and small molecules on Ru, Rh and Ir, derived from measurements, the mean absolute error was 0.33 eV (29% of the mean size) in rev-vdW-DF2, 0.49 (43%) in r²SCAN+rVV10, 0.33 (29%) in optB88-vdW and 0.29 (25%) in RPBE. In rev-vdW-DF2, all of them were too strong. RPBE's error is mostly that of NH₃ and two alkanes, which it binds too weakly or not at all. In rev-vdW-DF2, 7 differences between them of over 0.2 eV (0.61 on average) were 25% off, and 100% had the right sign. So rev-vdW-DF2 missed our pass mark (0.2 eV and 25%, with differences under 50% off and 85% right in sign). Trends between faces are barely tested. No measured case had a halogen, a precursor or a large ligand, or was on Mo or a compound."], "members": [{"member": "Rh(111)", "rev-vdW-DF2": 0.12, "r²SCAN+rVV10": 0.01, "optB88-vdW": 0.17, "RPBE": 0.17}, {"member": "Ru(10-11)", "rev-vdW-DF2": -0.08, "r²SCAN+rVV10": -0.15, "optB88-vdW": -0.02, "RPBE": -0.01}], "agreement": {"margin": 0.05, "all methods but RPBE": {"on_each_member's_sign": {"agree": 0, "disagree": 0, "too_close_to_tell": 2}, "on_each_pair's_order": {"agree": 1, "disagree": 0}}, "all methods": {"on_each_member's_sign": {"agree": 0, "disagree": 0, "too_close_to_tell": 2}, "on_each_pair's_order": {"agree": 1, "disagree": 0}}, "r²SCAN+rVV10 against rev-vdW-DF2": {"on_each_member's_sign": {"agree": 1, "disagree": 0, "too_close_to_tell": 1}, "on_each_pair's_order": {"agree": 1, "disagree": 0}, "mean_difference": -0.09, "mean_absolute_difference_as_percent_of_the_mean_size": 90.0, "mean_absolute_difference_in_changes_between_members_as_percent_of_their_mean_size": 20.0}, "optB88-vdW against rev-vdW-DF2": {"on_each_member's_sign": {"agree": 1, "disagree": 0, "too_close_to_tell": 1}, "on_each_pair's_order": {"agree": 1, "disagree": 0}, "mean_difference": 0.055, "mean_absolute_difference_as_percent_of_the_mean_size": 55.0, "mean_absolute_difference_in_changes_between_members_as_percent_of_their_mean_size": 5.0}, "RPBE against rev-vdW-DF2": {"on_each_member's_sign": {"agree": 1, "disagree": 0, "too_close_to_tell": 1}, "on_each_pair's_order": {"agree": 1, "disagree": 0}, "mean_difference": 0.06, "mean_absolute_difference_as_percent_of_the_mean_size": 60.0, "mean_absolute_difference_in_changes_between_members_as_percent_of_their_mean_size": 10.0}}}, {"quantity": "the barrier, as the rise from the reactants to the highest of them, the top and the products, in eV", "methods_and_checks": ["Plane-wave PAW DFT. rev-vdW-DF2 made the structures and vibrations, from starts that learned potentials proposed, and r²SCAN+rVV10, optB88-vdW and RPBE are single points on those structures. optB88-vdW is close kin to rev-vdW-DF2, so their agreement shows little, and RPBE has no dispersion, so it binds large fragments too weakly. A star marks what is adsorbed. Each fragment is alone in its cell on a clean face, where a film that grows is crowded and rough. Energies are electronic, with no zero-point energy unless they say so. Against 15 barriers of small molecules on Ru, Rh, Ir and NiAl, derived from measurements (three are those of functionals that match molecular beams, one of them RPBE), the mean absolute error was 0.41 eV (46% of the mean size) in rev-vdW-DF2, 0.50 (55%) in r²SCAN+rVV10, 0.35 (39%) in optB88-vdW and 0.16 (18%) in RPBE. On average rev-vdW-DF2 put the 7 from the gas 0.56 eV (77%) too low, the 5 splittings on the surface 0.29 eV (31%) too low and the 3 recombinations 0.28 eV (22%) too high. In rev-vdW-DF2, 29 differences between them of over 0.2 eV (0.87 on average) were 58% off, and 86% had the right sign. So rev-vdW-DF2 missed our pass mark (0.2 eV and 25%, with differences under 50% off and 85% right in sign). RPBE met it. Trends between faces are barely tested. No measured case had a halogen, a precursor or a large ligand, or was on Mo or a silicide."], "members": [{"member": "Rh(111)", "rev-vdW-DF2": 1.29, "r²SCAN+rVV10": 1.32, "optB88-vdW": 1.37, "RPBE": 1.34}, {"member": "Ru(10-11)", "rev-vdW-DF2": 1.13, "r²SCAN+rVV10": 1.24, "optB88-vdW": 1.09, "RPBE": 1.06}], "agreement": {"margin": 0.05, "all methods but RPBE": {"on_each_member's_sign": {"agree": 2, "disagree": 0}, "on_each_pair's_order": {"agree": 1, "disagree": 0}}, "all methods": {"on_each_member's_sign": {"agree": 2, "disagree": 0}, "on_each_pair's_order": {"agree": 1, "disagree": 0}}, "r²SCAN+rVV10 against rev-vdW-DF2": {"on_each_member's_sign": {"agree": 2, "disagree": 0}, "on_each_pair's_order": {"agree": 1, "disagree": 0}, "mean_difference": 0.07, "mean_absolute_difference_as_percent_of_the_mean_size": 5.8, "mean_absolute_difference_in_changes_between_members_as_percent_of_their_mean_size": 50.0}, "optB88-vdW against rev-vdW-DF2": {"on_each_member's_sign": {"agree": 2, "disagree": 0}, "on_each_pair's_order": {"agree": 1, "disagree": 0}, "mean_difference": 0.02, "mean_absolute_difference_as_percent_of_the_mean_size": 5.0, "mean_absolute_difference_in_changes_between_members_as_percent_of_their_mean_size": 75.0}, "RPBE against rev-vdW-DF2": {"on_each_member's_sign": {"agree": 2, "disagree": 0}, "on_each_pair's_order": {"agree": 1, "disagree": 0}, "mean_difference": -0.01, "mean_absolute_difference_as_percent_of_the_mean_size": 5.0, "mean_absolute_difference_in_changes_between_members_as_percent_of_their_mean_size": 75.0}}}]}